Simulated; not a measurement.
{"formula": "CsGdHgS3", "space_group": "Cmcm", "property": "band gap", "method": {"name": "HSE06, without phonons or spin–orbit coupling, but for the values that name the coupling", "program": "our DFT code", "known_error": "In our tests on 150 semiconductors to which it gave 1 to 4 eV, HSE06 missed the measured gap by 0.3 eV on average, and was up to about 1 eV too narrow in ionic ones."}, "notes": ["Whether the gap is direct is judged in the zone of the magnetic cell, which is twice as large as the crystal's primitive cell and folds its bands.", "That is with the moments along c, and is only an estimate, since a magnet's band edges may be other states in the two methods.", "The remaining notes are on the crystal's structure and ground state.", "r²SCAN+rVV10 can choose the wrong magnetic order, or give one to a crystal that really has none."], "structure": {"cell": {"a": 4.145, "b": 15.344, "c": 10.726}, "sites": [["Cs", "4c", 0, 0.2629, 0.25], ["Gd", "4a", 0, 0, 0], ["Hg", "4c", 0, 0.5533, 0.25], ["S", "4c", 0, 0.9454, 0.25], ["S", "8f", 0, 0.3799, 0.541]], "relaxed_in": "r²SCAN+rVV10", "starting_structure": "a calculated one, made by putting other elements into a structure from the Materials Project or the Crystallography Open Database and relaxing it with the learned potential PET-OMat"}, "values": {"band_gap_eV": 3.03, "gap_type": "direct", "least_direct_gap_eV": 3.03, "band_gap_with_spin_orbit_eV": 3.0}, "ground_state": {"method": "r²SCAN+rVV10", "program": "our DFT code", "energy_above_hull_meV_per_atom": 1, "band_gap_eV": 2.4, "band_gap_with_spin_orbit_eV": 2.38, "magnetic_order": "antiferromagnetic"}, "repeats": [{"of": "relaxation and ground state", "report": ["VASP relaxed CsGdHgS₃ again in r²SCAN+rVV10, from our DFT code's structure but with its own starting spins, with VASP's own PAW files and energies of the elements. Our DFT code's values are in brackets.", "It has space group Cmcm, with a = 4.145 Å (4.145 Å), b = 15.326 Å (15.344 Å), c = 10.723 Å (10.726 Å), and no atom shifted by more than 0.006 Å within the cell.", "Formation energy: −1.517 eV per atom (−1.514).", "Volume: 28.38 Å³ per atom (28.42).", "Gap in HSE06: 3.04 eV (3.03).", "Gap in r²SCAN+rVV10: 2.39 eV (2.40).", "Net moment: 0.00 μB per formula unit (0.00).", "Largest site moment: 6.96 μB (6.96).", "Magnetism: antiferromagnetic, with no net moment. Spins are parallel out to 4.14 Å, and opposed in all of the Gd–Gd pairs at 5.36 Å and in all at 6.78 Å. The spins form alternating (001) layers, 5.4 Å apart. The pairs that S bridges at over 140° are Gd–S–Gd at 5.36 Å (145°), all opposed. The moments within atomic spheres, whose radii are about 0.4 of each atom's shortest bond and so grow with it, are Gd ±6.96 μB.", "No state is clearly lower than this one, of those found from nine collinear starts. On the structure relaxed from parallel spins, rougher runs with fewer k-points give the states these energies in meV per Gd, by the share of Gd–Gd pairs that are opposed: all at 4.14 Å, all at 5.36 Å and half at 7.94 Å, −2.5; all at 4.14 Å, half at 5.36 Å and half at 7.94 Å, −2.3; all at 4.14 Å, none at 5.36 Å and half at 7.94 Å, −1.6; this order (none at 4.14 Å, all at 5.36 Å and none at 7.94 Å), −1.1; parallel, 0. With the full k-points, and relaxed only where that promised a gain, this state lies 0.9 meV per Gd below parallel spins. Relaxing this order promised next to no gain, so its structure is the one to which the parallel start relaxed. The list leaves out further states, from −1.0 up."], "run_times": {"this_calculation": ["The learned potential PET-OMat, finite-difference Hessian to precondition DFT's relaxation (12 atoms): 9 s on 4 vCPUs (AMD EPYC)."]}}], "notes_on_the_results": {"notes": ["The gap with spin–orbit coupling is HSE06's, less the 0.03 eV that the coupling takes from the gap in r²SCAN+rVV10 on this structure."]}, "run_times": {"this_property": ["Our DFT code, HSE06 single point with band energies (24 atoms, 12 k-points, bands at 6 k-points, spin-polarised): 82 s on 32 vCPUs (Intel Xeon)."]}}